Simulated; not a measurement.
{"what": "The passage of one Se atom through monolayer 1H-WS₂ with two S vacancies, one in each face and as close as they can be.", "series": ["Non-metal atoms through monolayer 1H-WS₂ with two S vacancies, one in each face and as close as they can be (the atom changes)", "Se atoms through openings in monolayer 1H-WS₂ (the opening changes)", "Se atoms through sheets with two chalcogen vacancies, one in each face and as close as they can be (the sheet changes)"], "method": "Plane-wave PAW DFT in VASP 6.6.1, with Gaussian smearing of 0.01 eV, and a correction of the energy for the cell's dipole. Structures, and every value that names no other method, are from r²SCAN+rVV10 on Γ alone, at its own lattice constant. Structures, paths and vibrations are on quicker settings (450 eV, coarser grids and softer datasets), and the values under energies are single points at 500 eV. At each minimum and top the next lower total moment was tried too. So was the next higher, if the free guest and the empty sheet have that much, if moments were opposed, or if the gap for turning a spin was under 1.2 eV. Where a low-lying state had two or more unpaired electrons on separate atoms, one start with those opposed was tried as well. The values of HSE06+D3(BJ), rev-vdW-DF2, RPBE+D3(0) are single points at those structures, from r²SCAN+rVV10's lowest spin state and any of another total within 0.4 eV, and not their own minima or saddles. D3 is added by the library dftd3, with no three-body term. Each value under energies includes the change that r²SCAN+rVV10 gave on a shifted 2×2 k-mesh. The periodic cell is neutral, with one guest, and the sheet free-standing, with no substrate or field. Spin is collinear, with no spin–orbit coupling. Energies are static, with no zero-point or thermal terms, except where they say so.", "search": "The learned potential PET-MAD-S 1.6 proposed the structures: it dropped the atom on up to ten spots of each face (or of one, where they're alike) and put it at 16 random places in the sheet, all within 2.4 Å of the defect's middle, and relaxed 9 ways through, of which 1 had its minima relaxed in DFT. The minima and tops given here were then relaxed in r²SCAN+rVV10, with every atom free and the cell fixed, by our own optimiser. A hop's images were roughly relaxed across it, each with a spring to its proposed place, and its saddle was then converged with no spring. A saddle's order was tested only in the guest's own vibrations. The atom was also dropped into the widest channel in r²SCAN+rVV10 itself, and straight over the potential's best landing if that lay within the sheet and no other drop had reached it. The path is the lowest over all those hops, which may be joined through copies by symmetry. Hops that looked far lower than the highest weren't climbed. No path was tried on which the atom stays behind in place of one of the sheet's, or carries one away, so a lower route may exist.", "lab_check": "This kind missed its only measured barrier: r²SCAN+rVV10 gives 4.2 eV for H through flat graphene, four times the 1.0 eV that one lab infers for it (Sun et al., arXiv:1912.09220), perhaps of another process. H's binding to graphene is within 3% of a value inferred from its lifetime on graphite, and Si's bond in graphene's vacancy within 4% of its imaged length. Six of seven observed sites or moments are right. The exception is H on h-BN, which is seen on B in a thin film, and here rests unbonded. Nothing is checked for the chalcogenides, or for a barrier at a defect.", "known_errors": "The search can miss a lower path or minimum. Two random cases that were searched again, harder and from another seed, gave the same within 1 meV, which is too few to say how often. The cell's size is still untested for atoms. The other functionals are at the main one's lattice constant, so part of their spread is strain. In graphene and h-BN, RPBE gains about 0.8 eV for each Å by which the sheet's bonds lengthen in all, which can be most of a low barrier, and rev-vdW-DF2 a third of that. ", "definitions": "A minimum counts if the guest has pulled none of the sheet's atoms from its place and lies within 3.2 Å of the defect's axis, or else only where no other was found. A landing is the lowest such one that an atom dropped from that side relaxed into, which can lie within the sheet, or any lower one on the paths at over 2.1 Å from the middle on that side, if the way from there has the same top. A barrier is the path's top over that landing, so it leaves out the energy to get away again afterwards. The binding energy is the free atom's and the empty sheet's, less that of the deepest minimum that counts, which needn't lie on the path. A height is over the sheet's middle plane, as that lies about the atom.", "empty_sheet": {"cell": "W27S52", "lattice_constant_A": 3.175, "faces_are_alike": true, "widest_straight_channel_radius_to_the_nuclei_A": 1.74, "cell_moment_muB": 0, "gap_between_the_cells_levels_at_Γ_eV": {"r²SCAN+rVV10": 1.37, "HSE06+D3(BJ)": 1.82}, "about": "It was relaxed from the lowest form that an earlier search, in our DFT code, had found from starts near the plain cut. One whose atoms have hopped to other sites could be lower.", "largest_move_as_the_opening_relaxed_A": 0.2}, "free_atom_moment_muB": {"r²SCAN+rVV10": 2.0, "HSE06+D3(BJ)": 2.0, "rev-vdW-DF2": 2.0, "RPBE+D3(0)": 2.0}, "outcome": "In r²SCAN+rVV10 the cell's moment is 0 μB at the upper landing and 2 at the top, so the barrier assumes that the spin changes freely on the way.", "energies": {"barrier_from_above_eV": {"r²SCAN+rVV10": 4.31, "HSE06+D3(BJ)": 4.14, "rev-vdW-DF2": 4.52, "RPBE+D3(0)": 4.47}, "binding_energy_eV": {"r²SCAN+rVV10": 5.05, "HSE06+D3(BJ)": 5.59, "rev-vdW-DF2": 5.09, "RPBE+D3(0)": 4.71}, "top_over_the_free_atom_eV": {"r²SCAN+rVV10": -0.73, "HSE06+D3(BJ)": -1.46, "rev-vdW-DF2": -0.57, "RPBE+D3(0)": -0.24}, "deepest_minimum_over_an_adatom_on_the_perfect_sheet_eV": {"r²SCAN+rVV10": -3.7, "HSE06+D3(BJ)": -4.13, "rev-vdW-DF2": -3.59, "RPBE+D3(0)": -3.32}, "top_over_an_adatom_on_the_perfect_sheet_eV": {"r²SCAN+rVV10": 0.62, "HSE06+D3(BJ)": 0.0, "rev-vdW-DF2": 0.93, "RPBE+D3(0)": 1.15}}, "agreement": {"barrier_from_above": "The 4 functionals span 0.38 eV (9% of r²SCAN+rVV10's value), and agree on the sign.", "binding_energy": "The 4 functionals span 0.88 eV (17% of r²SCAN+rVV10's value), and agree on the sign.", "top_over_the_free_atom": "The 4 functionals span 1.22 eV (167% of r²SCAN+rVV10's value), and agree on the sign."}, "the_guest's_vibrations_per_cm": {"about": "Harmonic, and negative where imaginary. The sheet is held still, so the top's lowest, which is taken as the one along the path, can be real. Those under about 100, or 200 for H, are within the noise.", "at_the_landing_from_above": [200, 205, 236], "at_the_top": [-118, 326, 327]}, "what_zero_point_energy_would_add_to_the_barrier_eV": 0.0, "rates": {"about": "Passages a second of an atom at the upper landing, by harmonic transition-state theory with no tunnelling: the prefactor times exp(−barrier/kT). The prefactor has only the guest's own vibrations and zero-point energy, with the sheet held still and soft or imaginary modes taken as at least 50 cm⁻¹, so it's rough, by a factor of ten or more. It leaves out getting away on the far side, and the atom's leaving, pairing or etching the sheet by easier ways.", "at_25_C": {"log10_of_the_prefactor_per_s": 12.4, "log10_of_the_rate_per_s": {"r²SCAN+rVV10": -60.5, "HSE06+D3(BJ)": -57.6, "rev-vdW-DF2": -64.0, "RPBE+D3(0)": -63.2}, "spread_in_decades": 6.4}, "at_400_C": {"log10_of_the_prefactor_per_s": 12.4, "log10_of_the_rate_per_s": {"r²SCAN+rVV10": -19.8, "HSE06+D3(BJ)": -18.6, "rev-vdW-DF2": -21.4, "RPBE+D3(0)": -21.0}, "spread_in_decades": 2.8}}, "landing_from_above": {"height_A": 1.84, "nearest_neighbours_A": {"W": [2.51, 2.51, 2.51]}, "moment_in_the_guest's_paw_sphere_muB": 0.0, "guest_bader_charge_e": -0.5, "largest_move_of_a_sheet_atom_A": 0.17, "cell_moment_muB": 0, "gap_between_the_cells_levels_at_Γ_eV": {"r²SCAN+rVV10": 1.48, "HSE06+D3(BJ)": 1.93}}, "top_of_the_path": {"height_A": 0.0, "nearest_neighbours_A": {"W": [2.3, 2.3, 2.3]}, "moment_in_the_guest's_paw_sphere_muB": 0.06, "guest_bader_charge_e": -0.65, "largest_move_of_a_sheet_atom_A": 0.67, "sheet_bonds_opened": ["W–W from 2.83 to 3.98 Å", "W–W from 2.83 to 3.99 Å", "W–W from 2.83 to 3.98 Å"], "cell_moment_muB": {"r²SCAN+rVV10": 2.0, "HSE06+D3(BJ)": 2.0, "rev-vdW-DF2": 2.0, "RPBE+D3(0)": 2.0}, "gap_between_the_cells_levels_at_Γ_eV": {"r²SCAN+rVV10": 1.0, "HSE06+D3(BJ)": 1.4}, "energy_of_deforming_the_sheet_alone_eV": 5.47}, "path": {"about": "From above to below, in r²SCAN+rVV10 on the quicker settings and the coarser mesh. Energies count from the landing from above, and the images' include the smearing's entropy. Images are only roughly relaxed, on springs, and can lie a few per cent over a saddle. Of two humps in a hop that mirror each other only one was climbed.", "steps": [{"minimum_eV": 0.0, "height_A": 1.84, "nearest_neighbours_A": {"W": [2.51, 2.51, 2.51]}}, {"hop": "climbed", "top_eV": 4.08, "images_height_A": [1.84, 1.45, 1.04, 0.54, 0.0, -0.54, -1.04, -1.45, -1.84], "images_eV": [0.0, 0.73, 2.74, 3.66, 4.08, 3.66, 2.74, 0.73, 0.0], "images_cell_moment_muB": [0.0, 0.0, 2.0, 2.0, 2.0, 2.0, 2.0, 0.0, 0.0]}, {"minimum_eV": 0.0, "height_A": -1.84, "nearest_neighbours_A": {"W": [2.51, 2.51, 2.51]}}], "crosses_this_far_from_the_axis_A": 0.0}, "structures": {"about": "Cartesian positions in Å, from r²SCAN+rVV10, of the guest and then of 24 of the sheet's atoms about its way.", "cell": [[14.286, 8.248, 0.0], [-14.286, 8.248, 0.0], [0.0, 0.0, 17.0]], "empty": ["W 3.12 -1.80 0.00", "W 1.42 0.82 0.00", "S 3.06 0.02 1.55", "S 3.06 0.02 -1.55", "W 4.72 0.92 0.00", "W -1.42 0.82 0.00", "W -3.15 3.63 0.00", "S -1.54 2.64 1.55", "S -1.54 2.64 -1.55", "W 0.00 3.61 0.00", "S 1.54 2.64 1.55", "S 1.54 2.64 -1.55", "W 3.15 3.63 0.00", "W -1.56 -4.54 0.00", "W -3.12 -1.80 0.00", "S -1.51 -2.66 1.55", "S -1.51 -2.66 -1.55", "W 1.56 -4.54 0.00", "W 0.00 -1.64 0.00", "S 1.51 -2.66 1.55", "S 1.51 -2.66 -1.55", "W -4.72 0.92 0.00", "S -3.06 0.02 1.55", "S -3.06 0.02 -1.55"], "landing_from_above": ["Se 0.00 0.00 1.89", "W 3.14 -1.82 0.04", "W 1.53 0.88 0.11", "S 3.18 0.02 1.61", "S 3.07 0.00 -1.51", "W 4.75 0.92 0.00", "W -1.53 0.88 0.11", "W -3.17 3.65 0.00", "S -1.61 2.75 1.61", "S -1.54 2.66 -1.51", "W 0.00 3.63 0.04", "S 1.61 2.75 1.61", "S 1.54 2.66 -1.51", "W 3.17 3.65 0.00", "W -1.58 -4.57 0.00", "W -3.14 -1.82 0.04", "S -1.57 -2.77 1.61", "S -1.53 -2.66 -1.51", "W 1.58 -4.57 0.00", "W 0.00 -1.76 0.11", "S 1.57 -2.77 1.61", "S 1.53 -2.66 -1.51", "W -4.75 0.92 0.00", "S -3.18 0.02 1.61", "S -3.07 0.00 -1.51"], "top_of_the_path": ["Se 0.00 0.00 0.00", "W 3.17 -1.83 0.00", "W 1.99 1.15 0.00", "S 3.27 -0.01 1.61", "S 3.27 -0.01 -1.61", "W 4.85 0.89 0.00", "W -1.99 1.15 0.00", "W -3.19 3.76 0.00", "S -1.63 2.84 1.61", "S -1.63 2.84 -1.61", "W 0.00 3.65 0.00", "S 1.63 2.84 1.61", "S 1.63 2.84 -1.61", "W 3.19 3.76 0.00", "W -1.66 -4.64 0.00", "W -3.17 -1.83 0.00", "S -1.64 -2.83 1.61", "S -1.64 -2.83 -1.61", "W 1.66 -4.64 0.00", "W 0.00 -2.30 0.00", "S 1.64 -2.83 1.61", "S 1.64 -2.83 -1.61", "W -4.85 0.89 0.00", "S -3.27 -0.01 1.61", "S -3.27 -0.01 -1.61"]}, "run_times": ["r²SCAN+rVV10 relaxations of the perfect sheet's unit in VASP, at eight lattice constants (3 atoms): 508 s on 32 vCPUs (AMD EPYC).", "r²SCAN+rVV10 relaxation in VASP, with any trials of other spin states, 5 runs (79 to 80 atoms): 313 to 5,884 s each on 32 vCPUs (AMD EPYC).", "a search for resting places and paths, by the learned potential PET-MAD-S 1.6 (80 atoms): 603 s on 8 vCPUs (Intel Xeon).", "r²SCAN+rVV10 relaxation of one image across its path, in VASP, 7 runs (80 atoms): 1,554 to 8,550 s each on 16 vCPUs (AMD EPYC, Intel Xeon).", "r²SCAN+rVV10 search for a saddle in VASP, with the guest's vibrations and any trials of other spin states there (80 atoms): 3,975 s on 32 vCPUs (AMD EPYC).", "single points in VASP, with any trials of other spin states, by r²SCAN+rVV10, rev-vdW-DF2, RPBE+D3(0), 3 runs (79 to 80 atoms): 3,102 to 14,850 s each on 16 vCPUs (AMD EPYC).", "single points in VASP, with any trials of other spin states, by r²SCAN+rVV10, HSE06+D3(BJ), 3 runs (79 to 80 atoms): 2,328 to 10,772 s each on 32 vCPUs (AMD EPYC, Intel Xeon).", "single points in VASP, with any trials of other spin states, by r²SCAN+rVV10 (79 atoms): 15,131 s on 16 vCPUs (AMD EPYC).", "the guest's vibrations by finite differences, in r²SCAN+rVV10, in VASP (80 atoms): 3,335 s on 16 vCPUs (Intel Xeon).", "single points in VASP, with any trials of other spin states, by r²SCAN+rVV10, rev-vdW-DF2, RPBE+D3(0) (1 atoms): 670 s on 8 vCPUs (AMD EPYC).", "single points in VASP, with any trials of other spin states, by r²SCAN+rVV10, HSE06+D3(BJ) (1 atoms): 499 s on 8 vCPUs (AMD EPYC).", "single points in VASP, with any trials of other spin states, by r²SCAN+rVV10 (1 atoms): 141 s on 8 vCPUs (AMD EPYC)."]}